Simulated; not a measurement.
{"series": "Responses to fields and strains: Wurtzites with 2 P on anion sites, in a cell of 48 formula units, stress-free", "what_changes": "the host", "about": "These values are gathered from the members' own records, and the series may have further members that aren't given here. A pair of members is compared in the methods that have both. The methods disagree on it if two put it in opposite orders, each by more than any stated margin, and it's otherwise too close to tell if one is within that margin. Signs are counted likewise. A percentage is null where the mean size is within the margin. Agreement between methods doesn't show that they're right.", "quantities": [{"quantity": "the wurtzite phase's static permittivity along c", "methods_and_checks": [{"for": ["AlN", "Al0.75Sc0.25N", "Al0.67Sc0.33N"], "about": "DFT, for one domain at 0 K, from structures that the learned potential PET-MAD proposed. Each functional has its own relaxations. Against measurements, the static permittivity of stress-free cells in r²SCAN+rVV10 had errors of −35 to +15% (9 values) in AlN and its alloys."}, {"for": ["GaN"], "about": "DFT, for one domain at 0 K, from structures that the learned potential PET-MAD proposed. Each functional has its own relaxations. Against measurements, the static permittivity of stress-free cells in r²SCAN+rVV10 had errors of +0 to +1% (2 values) in GaN."}], "members": [{"member": "AlN", "r²SCAN+rVV10": 9.88, "r²SCAN": 9.9, "PBEsol": 10.63, "LDA": 10.37, "HSE06": 9.86}, {"member": "GaN", "r²SCAN+rVV10": 11.01, "r²SCAN": 11.09, "PBEsol": 11.75, "LDA": 11.26, "HSE06": 10.72}, {"member": "Al0.75Sc0.25N", "r²SCAN+rVV10": 12.45, "r²SCAN": 12.5, "PBEsol": 13.47, "LDA": 13.23, "HSE06": 12.31}, {"member": "Al0.67Sc0.33N", "r²SCAN+rVV10": 12.92, "r²SCAN": 12.92, "PBEsol": 13.84, "LDA": 13.65, "HSE06": 12.68}], "agreement": {"margin": 0.05, "all methods": {"on_each_member's_sign": {"agree": 4, "disagree": 0}, "on_each_pair's_order": {"agree": 6, "disagree": 0}}, "r²SCAN against r²SCAN+rVV10": {"on_each_member's_sign": {"agree": 4, "disagree": 0}, "on_each_pair's_order": {"agree": 6, "disagree": 0}, "mean_difference": 0.0375, "mean_absolute_difference_as_percent_of_the_mean_size": 0.3, "mean_absolute_difference_in_changes_between_members_as_percent_of_their_mean_size": 2.6}, "PBEsol against r²SCAN+rVV10": {"on_each_member's_sign": {"agree": 4, "disagree": 0}, "on_each_pair's_order": {"agree": 6, "disagree": 0}, "mean_difference": 0.858, "mean_absolute_difference_as_percent_of_the_mean_size": 7.4, "mean_absolute_difference_in_changes_between_members_as_percent_of_their_mean_size": 9.6}, "LDA against r²SCAN+rVV10": {"on_each_member's_sign": {"agree": 4, "disagree": 0}, "on_each_pair's_order": {"agree": 6, "disagree": 0}, "mean_difference": 0.562, "mean_absolute_difference_as_percent_of_the_mean_size": 4.9, "mean_absolute_difference_in_changes_between_members_as_percent_of_their_mean_size": 17.3}, "HSE06 against r²SCAN+rVV10": {"on_each_member's_sign": {"agree": 4, "disagree": 0}, "on_each_pair's_order": {"agree": 6, "disagree": 0}, "mean_difference": -0.172, "mean_absolute_difference_as_percent_of_the_mean_size": 1.5, "mean_absolute_difference_in_changes_between_members_as_percent_of_their_mean_size": 8.6}}}, {"quantity": "the wurtzite phase's e33, in C/m²", "methods_and_checks": [{"for": ["AlN", "Al0.75Sc0.25N", "Al0.67Sc0.33N"], "about": "DFT, for one domain at 0 K, from structures that the learned potential PET-MAD proposed. Each functional has its own relaxations. Against measurements, the constants e of stress-free cells in r²SCAN+rVV10 had errors of −13 to +24% (14 values) in AlN and its alloys."}, {"for": ["GaN"], "about": "DFT, for one domain at 0 K, from structures that the learned potential PET-MAD proposed. Each functional has its own relaxations. This quantity wasn't checked against measurements in GaN."}], "members": [{"member": "AlN", "r²SCAN+rVV10": 1.52, "r²SCAN": 1.47, "PBEsol": 1.58, "LDA": 1.65, "HSE06": 1.53}, {"member": "GaN", "r²SCAN+rVV10": 0.76, "r²SCAN": 0.69, "PBEsol": 0.72, "LDA": 0.78, "HSE06": 0.73}, {"member": "Al0.75Sc0.25N", "r²SCAN+rVV10": 2.02, "r²SCAN": 1.96, "PBEsol": 2.14, "LDA": 2.24, "HSE06": 2.04}, {"member": "Al0.67Sc0.33N", "r²SCAN+rVV10": 2.13, "r²SCAN": 2.05, "PBEsol": 2.23, "LDA": 2.35, "HSE06": 2.12}], "agreement": {"margin": 0.015, "all methods": {"on_each_member's_sign": {"agree": 4, "disagree": 0}, "on_each_pair's_order": {"agree": 6, "disagree": 0}}, "r²SCAN against r²SCAN+rVV10": {"on_each_member's_sign": {"agree": 4, "disagree": 0}, "on_each_pair's_order": {"agree": 6, "disagree": 0}, "mean_difference": -0.065, "mean_absolute_difference_as_percent_of_the_mean_size": 4.0, "mean_absolute_difference_in_changes_between_members_as_percent_of_their_mean_size": 2.2}, "PBEsol against r²SCAN+rVV10": {"on_each_member's_sign": {"agree": 4, "disagree": 0}, "on_each_pair's_order": {"agree": 6, "disagree": 0}, "mean_difference": 0.06, "mean_absolute_difference_as_percent_of_the_mean_size": 5.0, "mean_absolute_difference_in_changes_between_members_as_percent_of_their_mean_size": 11.3}, "LDA against r²SCAN+rVV10": {"on_each_member's_sign": {"agree": 4, "disagree": 0}, "on_each_pair's_order": {"agree": 6, "disagree": 0}, "mean_difference": 0.148, "mean_absolute_difference_as_percent_of_the_mean_size": 9.2, "mean_absolute_difference_in_changes_between_members_as_percent_of_their_mean_size": 15.0}, "HSE06 against r²SCAN+rVV10": {"on_each_member's_sign": {"agree": 4, "disagree": 0}, "on_each_pair's_order": {"agree": 6, "disagree": 0}, "mean_difference": -0.0025, "mean_absolute_difference_as_percent_of_the_mean_size": 1.1, "mean_absolute_difference_in_changes_between_members_as_percent_of_their_mean_size": 3.7}}}, {"quantity": "the wurtzite phase's d33 with its plane clamped, in pm/V", "methods_and_checks": [{"for": ["AlN", "Al0.75Sc0.25N", "Al0.67Sc0.33N"], "about": "DFT, for one domain at 0 K, from structures that the learned potential PET-MAD proposed. Each functional has its own relaxations. Against measurements, the constants d of stress-free cells in r²SCAN+rVV10 had errors of −22 to +28% (9 values) in AlN and its alloys."}, {"for": ["GaN"], "about": "DFT, for one domain at 0 K, from structures that the learned potential PET-MAD proposed. Each functional has its own relaxations. This quantity wasn't checked against measurements in GaN."}], "members": [{"member": "AlN", "r²SCAN+rVV10": 4.07, "r²SCAN": 3.97, "PBEsol": 4.61, "LDA": 4.57, "HSE06": 4.14}, {"member": "GaN", "r²SCAN+rVV10": 1.95, "r²SCAN": 1.8, "PBEsol": 1.97, "LDA": 1.99, "HSE06": 1.9}, {"member": "Al0.75Sc0.25N", "r²SCAN+rVV10": 7.7, "r²SCAN": 7.45, "PBEsol": 8.98, "LDA": 9.07, "HSE06": 7.82}, {"member": "Al0.67Sc0.33N", "r²SCAN+rVV10": 9.18, "r²SCAN": 8.78, "PBEsol": 10.56, "LDA": 10.85, "HSE06": 9.17}], "agreement": {"margin": 0.05, "all methods": {"on_each_member's_sign": {"agree": 4, "disagree": 0}, "on_each_pair's_order": {"agree": 6, "disagree": 0}}, "r²SCAN against r²SCAN+rVV10": {"on_each_member's_sign": {"agree": 4, "disagree": 0}, "on_each_pair's_order": {"agree": 6, "disagree": 0}, "mean_difference": -0.225, "mean_absolute_difference_as_percent_of_the_mean_size": 3.9, "mean_absolute_difference_in_changes_between_members_as_percent_of_their_mean_size": 3.9}, "PBEsol against r²SCAN+rVV10": {"on_each_member's_sign": {"agree": 4, "disagree": 0}, "on_each_pair's_order": {"agree": 6, "disagree": 0}, "mean_difference": 0.805, "mean_absolute_difference_as_percent_of_the_mean_size": 14.1, "mean_absolute_difference_in_changes_between_members_as_percent_of_their_mean_size": 19.0}, "LDA against r²SCAN+rVV10": {"on_each_member's_sign": {"agree": 4, "disagree": 0}, "on_each_pair's_order": {"agree": 6, "disagree": 0}, "mean_difference": 0.895, "mean_absolute_difference_as_percent_of_the_mean_size": 15.6, "mean_absolute_difference_in_changes_between_members_as_percent_of_their_mean_size": 22.7}, "HSE06 against r²SCAN+rVV10": {"on_each_member's_sign": {"agree": 4, "disagree": 0}, "on_each_pair's_order": {"agree": 6, "disagree": 0}, "mean_difference": 0.0325, "mean_absolute_difference_as_percent_of_the_mean_size": 1.1, "mean_absolute_difference_in_changes_between_members_as_percent_of_their_mean_size": 2.3}}}, {"quantity": "the wurtzite phase's thickness coupling kt², in %", "methods_and_checks": [{"for": ["AlN", "Al0.75Sc0.25N", "Al0.67Sc0.33N"], "about": "DFT, for one domain at 0 K, from structures that the learned potential PET-MAD proposed. Each functional has its own relaxations. Against measurements, the coupling of stress-free cells in r²SCAN+rVV10 had errors of −4 to +94% (7 values) in AlN and its alloys."}, {"for": ["GaN"], "about": "DFT, for one domain at 0 K, from structures that the learned potential PET-MAD proposed. Each functional has its own relaxations. This quantity wasn't checked against measurements in GaN."}], "members": [{"member": "AlN", "r²SCAN+rVV10": 6.6, "r²SCAN": 6.3, "PBEsol": 7.2, "LDA": 7.6, "HSE06": 6.8}, {"member": "GaN", "r²SCAN+rVV10": 1.5, "r²SCAN": 1.2, "PBEsol": 1.3, "LDA": 1.5, "HSE06": 1.4}, {"member": "Al0.75Sc0.25N", "r²SCAN+rVV10": 12.4, "r²SCAN": 11.7, "PBEsol": 13.9, "LDA": 14.8, "HSE06": 12.8}, {"member": "Al0.67Sc0.33N", "r²SCAN+rVV10": 14.6, "r²SCAN": 13.6, "PBEsol": 16.1, "LDA": 17.4, "HSE06": 14.8}], "agreement": {"margin": 0.15, "all methods": {"on_each_member's_sign": {"agree": 4, "disagree": 0}, "on_each_pair's_order": {"agree": 6, "disagree": 0}}, "r²SCAN against r²SCAN+rVV10": {"on_each_member's_sign": {"agree": 4, "disagree": 0}, "on_each_pair's_order": {"agree": 6, "disagree": 0}, "mean_difference": -0.575, "mean_absolute_difference_as_percent_of_the_mean_size": 6.6, "mean_absolute_difference_in_changes_between_members_as_percent_of_their_mean_size": 5.5}, "PBEsol against r²SCAN+rVV10": {"on_each_member's_sign": {"agree": 4, "disagree": 0}, "on_each_pair's_order": {"agree": 6, "disagree": 0}, "mean_difference": 0.85, "mean_absolute_difference_as_percent_of_the_mean_size": 10.8, "mean_absolute_difference_in_changes_between_members_as_percent_of_their_mean_size": 13.3}, "LDA against r²SCAN+rVV10": {"on_each_member's_sign": {"agree": 4, "disagree": 0}, "on_each_pair's_order": {"agree": 6, "disagree": 0}, "mean_difference": 1.55, "mean_absolute_difference_as_percent_of_the_mean_size": 17.7, "mean_absolute_difference_in_changes_between_members_as_percent_of_their_mean_size": 21.7}, "HSE06 against r²SCAN+rVV10": {"on_each_member's_sign": {"agree": 4, "disagree": 0}, "on_each_pair's_order": {"agree": 6, "disagree": 0}, "mean_difference": 0.175, "mean_absolute_difference_as_percent_of_the_mean_size": 2.6, "mean_absolute_difference_in_changes_between_members_as_percent_of_their_mean_size": 3.3}}}, {"quantity": "the wurtzite phase's C33, in GPa", "methods_and_checks": [{"for": ["AlN", "Al0.75Sc0.25N", "Al0.67Sc0.33N"], "about": "DFT, for one domain at 0 K, from structures that the learned potential PET-MAD proposed. Each functional has its own relaxations. Against measurements, the stiffness of stress-free cells in r²SCAN+rVV10 had errors of −16 to +14% (19 values) in AlN and its alloys."}, {"for": ["GaN"], "about": "DFT, for one domain at 0 K, from structures that the learned potential PET-MAD proposed. Each functional has its own relaxations. Against measurements, the stiffness of stress-free cells in r²SCAN+rVV10 had errors of −2 to +5% (5 values) in GaN."}], "members": [{"member": "AlN", "r²SCAN+rVV10": 372.0, "r²SCAN": 371.0, "PBEsol": 344.0, "LDA": 360.0, "HSE06": 370.0}, {"member": "GaN", "r²SCAN+rVV10": 389.0, "r²SCAN": 384.0, "PBEsol": 367.0, "LDA": 393.0, "HSE06": 387.0}, {"member": "Al0.75Sc0.25N", "r²SCAN+rVV10": 263.0, "r²SCAN": 263.0, "PBEsol": 239.0, "LDA": 247.0, "HSE06": 261.0}, {"member": "Al0.67Sc0.33N", "r²SCAN+rVV10": 232.0, "r²SCAN": 234.0, "PBEsol": 211.0, "LDA": 217.0, "HSE06": 232.0}], "agreement": {"margin": 1.5, "all methods": {"on_each_member's_sign": {"agree": 4, "disagree": 0}, "on_each_pair's_order": {"agree": 6, "disagree": 0}}, "r²SCAN against r²SCAN+rVV10": {"on_each_member's_sign": {"agree": 4, "disagree": 0}, "on_each_pair's_order": {"agree": 6, "disagree": 0}, "mean_difference": -1.0, "mean_absolute_difference_as_percent_of_the_mean_size": 0.6, "mean_absolute_difference_in_changes_between_members_as_percent_of_their_mean_size": 3.8}, "PBEsol against r²SCAN+rVV10": {"on_each_member's_sign": {"agree": 4, "disagree": 0}, "on_each_pair's_order": {"agree": 6, "disagree": 0}, "mean_difference": -23.8, "mean_absolute_difference_as_percent_of_the_mean_size": 7.6, "mean_absolute_difference_in_changes_between_members_as_percent_of_their_mean_size": 4.0}, "LDA against r²SCAN+rVV10": {"on_each_member's_sign": {"agree": 4, "disagree": 0}, "on_each_pair's_order": {"agree": 6, "disagree": 0}, "mean_difference": -9.75, "mean_absolute_difference_as_percent_of_the_mean_size": 3.7, "mean_absolute_difference_in_changes_between_members_as_percent_of_their_mean_size": 10.9}, "HSE06 against r²SCAN+rVV10": {"on_each_member's_sign": {"agree": 4, "disagree": 0}, "on_each_pair's_order": {"agree": 6, "disagree": 0}, "mean_difference": -1.5, "mean_absolute_difference_as_percent_of_the_mean_size": 0.5, "mean_absolute_difference_in_changes_between_members_as_percent_of_their_mean_size": 1.0}}}]}